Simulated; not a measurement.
{"film": "amorphous Al₂O₃", "guest": "Hf", "charge": "+4", "method": "Plane-wave PAW DFT in our DFT code, at Γ, in fixed periodic cells with one added atom of the guest. Many starts were proposed by a learned potential, and r²SCAN found every structure here, with a cutoff of 330 eV, coarse grids and a held total spin. Energies are single points at those structures, with a free spin and the program's search for lower electronic states, in r²SCAN, r²SCAN+rVV10 and PBEsol at 570 eV, and in HSE06 and DD-PBE0 at 510 eV. (The cutoffs are smooth, and the program's warnings quote their upper ends, 10% higher.) Another method may prefer another site, spin or path than r²SCAN's. DD-PBE0 is PBE0 with 1/ε∞ of exact exchange, here 0.36. A full shell with a wide gap was tested for a magnetic state only in r²SCAN. There is no spin–orbit coupling, and no thermal or zero-point term. A cell's highest filled and lowest empty Kohn–Sham levels are given where they lie at the guest, shifted for its images, which can put them outside the gap.", "cells": "The film is modelled by 6 periodic cells, with no surface, which were chosen from 8 for a low energy and a wide gap. First the learned potential PET-MAD-S 1.6 quenched them from the melt at a median rate of about 60 K/ps, with springs to keep hot anions from pairing. r²SCAN, in an earlier build of our DFT code, then aged each by keeping whichever of over 100 local disturbances lowered it, and r²SCAN+rVV10 relaxed it to zero stress. This record uses 4 of them.", "check_against_measurements": "This film and charge haven't been checked. In the method's main check, which it missed, singly charged ions' barriers in SiO₂ and As₂Se₃ were about a quarter too low. Six looser comparisons were from 56% too low to 31% too high, and four disputed or doubtful measurements were missed by factors of 2 to 9.", "known_errors": "Cells' barriers scatter by a median 21% of their mean. A missed chain leaves a barrier too high, and a missed site too low. Searched twice as hard from another seed, 11 barriers under 2.8 eV moved by a mean of 7% (37% at worst). Higher ones are usually too high: 11 moved by a mean of 12% (39% at worst), mostly downwards. The RPA, at r²SCAN's structures, differed from 113 full shells' barriers by a mean of 4%, and VASP's r²SCAN from 14 barriers by 1%. In cells four times as large, 9 barriers at charge +1 moved by a mean of 1.4%, and 3 other saddles weren't found again. Real films have rarer and deeper traps, and other defects, than a few small cells do.", "film_alone": {"atoms_in_a_cell": {"Al": 44, "O": 66}, "density_g_per_cm3": 3.18, "r²SCAN_permittivity_at_Γ_as_a_median_of_three_cells": {"static": 7.99, "optical": 2.79}, "gap_at_Γ_eV": {"r²SCAN": 4.46, "r²SCAN+rVV10": 4.38, "PBEsol": 3.7, "HSE06": 5.53, "DD-PBE0": 7.41}}, "definitions": "A cell's barrier is the highest top on the lowest chain of hops found that takes the guest from its lowest site to a site at least 10 Å away, and counts from the lowest site. The search, in r²SCAN, pulled the guest from the low sites in many directions, ran elastic bands between some of them, converged the saddles that mattered, and relaxed to both sides of each. The other methods were run only at the first site and r²SCAN's one or two highest tops, so they can miss their own highest. It's that atom's own barrier, with no field and no other defect. The charge is the whole cell's, and the barrier has no correction for its images. The film's strain energy is that of its atoms as they stand, with the guest taken away, over the untouched film. Its lasting change compares the last site with the first, each emptied and relaxed. Two of the film's atoms count as bonded up to 0.33 Å over their covalent radii's sum, unless both are Si, Ge, B or P and they share two or more N, O or C neighbours. A bond is listed as broken or made only if their distance also changes by over 0.5 Å, and a metal's contacts with metals, Si or Ge aren't listed.", "this_charge's_mean_energy_over_the_stablest_at_mid-gap_eV": {"r²SCAN": 0.0, "HSE06": 0.0}, "mean_barrier_eV": {"r²SCAN": 5.46, "r²SCAN+rVV10": 5.44, "PBEsol": 5.09, "HSE06": 5.44, "DD-PBE0": 5.57}, "methods_spread_percent_of_r²SCAN's": 9, "methods_agree_on_the_cells'_order": false, "rates": {"about": "log₁₀ of the rate a second of such a move, from each method's mean barrier, with an assumed prefactor of 10¹³ a second, no field, and the film and the charge unchanged. An error of 0.2 eV is 1.5 powers of ten at 400 °C.", "100 °C": {"r²SCAN": -60.7, "r²SCAN+rVV10": -60.5, "PBEsol": -55.7, "HSE06": -60.5, "DD-PBE0": -62.2, "r²SCAN's_slowest_and_fastest_cells": [-69.6, -44.2]}, "400 °C": {"r²SCAN": -27.9, "r²SCAN+rVV10": -27.7, "PBEsol": -25.1, "HSE06": -27.7, "DD-PBE0": -28.7, "r²SCAN's_slowest_and_fastest_cells": [-32.8, -18.7]}}, "by_cell": {"cell 1": {"search": "10 paths that a learned potential proposed, 516 pulls and 19 bands met 290 sites and 68 converged saddles, in 24,587 force calls, of which the last 4,995 gained little or nothing. It had gone on from a lower site that was found after it first ended.", "barrier_eV": {"r²SCAN": 4.23, "r²SCAN+rVV10": 4.21, "PBEsol": 3.73, "HSE06": 4.16, "DD-PBE0": 4.3}, "r²SCAN": {"lowest_site": {"film's_bonds_changed": {"broken": {"Al–O": 9}, "made": {"Al–O": 6}}, "neighbours_Å": "O 1.87, O 2.07, O 2.10, O 2.21, O 2.24, O 2.81", "guest's_Bader_charge_e": 2.68, "cell's_moment_μB": 0, "film's_strain_energy_eV": 10.12, "atoms_within_3.6_Å_of_the_guest_xyz": "O -0.79 -1.10 -1.30; O 0.63 1.35 -1.43; O 1.48 -1.34 0.66; O -1.48 -0.11 1.64; O -1.78 1.20 -0.65; O 1.67 2.05 0.94; Al -1.01 1.50 -2.19; O 2.17 -0.77 -2.02; Al -2.89 0.93 0.66; Al -2.41 -1.90 1.03; Al 1.37 2.89 -0.64; O -0.85 -2.84 1.41; Al 0.95 -2.91 1.28; Al 3.00 -1.41 -0.49; Al -2.26 -1.90 -1.90; O 3.49 0.41 -0.27; O -0.27 3.55 -0.26"}, "highest_top": {"distance_from_the_lowest_site_Å": 4.7, "film's_bonds_changed_since_then": {"broken": {"Al–O": 11}, "made": {"Al–O": 13}}, "neighbours_Å": "O 1.92, O 1.99, O 2.01, O 2.14, O 2.19, O 2.65, O 2.80", "guest's_Bader_charge_e": 2.7, "cell's_moment_μB": 0, "highest_filled_level": {"over_the_film's_valence_edge_eV": -1.54, "share_on_the_guest": 0.0}, "film's_strain_energy_eV": 11.24, "atoms_within_3.6_Å_of_the_guest_xyz": "O 0.33 -1.84 0.43; O 1.69 0.20 -1.04; O -1.97 0.40 0.12; O -0.06 2.04 -0.66; O -0.12 1.20 1.82; O -0.25 -1.62 -2.09; O -1.42 -1.23 2.08; Al -1.81 0.48 2.13; Al 1.49 -1.28 -2.05; Al 2.03 1.97 -0.89; Al -1.33 -2.61 0.59; Al -0.01 2.96 0.91; Al -2.44 2.11 -0.40; O 1.84 2.64 0.81; Al 1.84 -2.68 0.95; O -2.83 -2.09 -0.17"}, "hops": [{"top_eV": 2.92, "neighbours_at_the_top_Å": "O 2.00, O 2.01, O 2.12, O 2.15, O 2.21, O 2.45", "next_site_eV": 0.96, "neighbours_there_Å": "O 2.01, O 2.10, O 2.13, O 2.13, O 2.26, O 2.35, O 2.86", "guest_moves_Å": 0.7, "film's_largest_move_Å": 1.9, "lesser_sites_passed": 5}, {"top_eV": 2.73, "neighbours_at_the_top_Å": "O 1.98, O 2.05, O 2.07, O 2.17, O 2.46, O 2.63", "next_site_eV": 1.83, "neighbours_there_Å": "O 1.98, O 2.09, O 2.10, O 2.21, O 2.28, O 2.35, O 2.77", "guest_moves_Å": 1.9, "film's_largest_move_Å": 1.1, "lesser_sites_passed": 1}, {"top_eV": 4.23, "neighbours_at_the_top_Å": "O 1.92, O 1.99, O 2.01, O 2.14, O 2.19, O 2.65, O 2.80", "next_site_eV": 2.2, "neighbours_there_Å": "O 2.00, O 2.01, O 2.13, O 2.19, O 2.38, O 2.39, O 2.46, O 2.93", "guest_moves_Å": 3.8, "film's_largest_move_Å": 0.7, "lesser_sites_passed": 3}, {"top_eV": 4.12, "neighbours_at_the_top_Å": "O 1.96, O 2.14, O 2.15, O 2.22, O 2.27, O 2.49, O 2.67", "next_site_eV": 2.51, "neighbours_there_Å": "O 2.04, O 2.06, O 2.12, O 2.16, O 2.20, O 2.29, O 2.35", "guest_moves_Å": 3.7, "film's_largest_move_Å": 1.0, "lesser_sites_passed": 4}, {"top_eV": 3.95, "neighbours_at_the_top_Å": "O 1.98, O 2.12, O 2.13, O 2.13, O 2.19, O 2.23", "next_site_eV": 2.03, "neighbours_there_Å": "O 2.02, O 2.04, O 2.04, O 2.11, O 2.12, O 2.12", "guest_moves_Å": 2.9, "film's_largest_move_Å": 2.2, "lesser_sites_passed": 4}, {"top_eV": 2.88, "neighbours_at_the_top_Å": "O 2.01, O 2.02, O 2.04, O 2.15, O 2.17, O 2.54, O 2.85, O 2.93", "next_site_eV": 1.77, "neighbours_there_Å": "O 2.01, O 2.01, O 2.04, O 2.08, O 2.18, O 2.22", "guest_moves_Å": 1.3, "film's_largest_move_Å": 1.8, "lesser_sites_passed": 2}], "film's_bonds_changed_at_the_end": {"broken": {"Al–O": 18}, "made": {"Al–O": 17}}, "lasting_change_in_the_film_eV": 4.68}}, "cell 2": {"search": "5 paths that a learned potential proposed, 205 pulls and 13 bands met 163 sites and 32 converged saddles, in 11,061 force calls, of which the last 5,350 gained little or nothing.", "barrier_eV": {"r²SCAN": 6.12, "r²SCAN+rVV10": 6.11, "PBEsol": 5.68, "HSE06": 6.02, "DD-PBE0": 6.1}, "r²SCAN": {"lowest_site": {"film's_bonds_changed": {"broken": {"Al–O": 6}, "made": {"Al–O": 5}}, "neighbours_Å": "O 1.95, O 2.09, O 2.12, O 2.12, O 2.20, O 2.39, O 2.40", "guest's_Bader_charge_e": 2.68, "cell's_moment_μB": 0, "film's_strain_energy_eV": 9.63, "atoms_within_3.6_Å_of_the_guest_xyz": "O 0.99 -1.60 -0.48; O -1.95 -0.67 -0.34; O 0.45 1.76 1.08; O -0.73 -0.34 1.97; O -0.27 -0.13 -2.18; O 1.83 -0.36 1.49; O 1.12 1.65 -1.34; Al 0.72 0.58 2.58; Al -2.01 -0.31 -2.14; Al 0.84 -1.50 -2.45; Al 2.06 -2.19 0.93; Al 1.89 2.53 0.27; Al -0.10 1.74 -2.70; Al -2.42 -2.33 0.16; O 3.18 1.36 -0.09; O -1.89 1.63 -2.44; O 2.30 -0.56 -2.64; Al 2.88 0.98 -1.85"}, "highest_top": {"distance_from_the_lowest_site_Å": 8.0, "film's_bonds_changed_since_then": {"broken": {"Al–O": 8}, "made": {"Al–O": 9}}, "neighbours_Å": "O 1.90, O 2.06, O 2.07, O 2.15, O 2.17, O 2.33", "guest's_Bader_charge_e": 2.65, "cell's_moment_μB": 0, "film's_strain_energy_eV": 13.02, "atoms_within_3.6_Å_of_the_guest_xyz": "O 1.83 -0.05 -0.51; O 0.26 -0.43 2.00; O -0.73 1.73 0.87; O -1.63 -1.40 0.04; O 0.18 -1.15 -1.83; O -1.80 0.74 -1.27; Al -1.62 -1.15 -1.82; Al -2.40 1.39 0.41; Al -0.84 1.13 2.57; Al 2.50 1.58 -0.55; Al 1.92 0.38 2.38; O 1.25 2.55 -1.31; O -2.47 0.32 1.89; O 2.35 1.72 1.22; Al -2.21 -1.40 1.80; Al 2.35 -1.07 -1.96; O 0.03 -3.39 0.25; Al 0.40 -3.10 -1.50; O 3.04 -0.91 1.67"}, "hops": [{"top_eV": 0.65, "neighbours_at_the_top_Å": "O 1.96, O 2.09, O 2.10, O 2.18, O 2.20, O 2.31, O 2.34", "next_site_eV": 0.15, "neighbours_there_Å": "O 2.00, O 2.08, O 2.08, O 2.19, O 2.21, O 2.30, O 2.31", "guest_moves_Å": 0.1, "film's_largest_move_Å": 1.1}, {"top_eV": 1.29, "neighbours_at_the_top_Å": "O 2.04, O 2.04, O 2.25, O 2.25, O 2.31, O 2.38, O 2.53, O 2.56", "next_site_eV": 0.73, "neighbours_there_Å": "O 2.01, O 2.05, O 2.11, O 2.19, O 2.24, O 2.30, O 2.56", "guest_moves_Å": 1.7, "film's_largest_move_Å": 0.8}, {"top_eV": 4.91, "neighbours_at_the_top_Å": "O 1.93, O 2.12, O 2.17, O 2.32, O 2.34, O 2.46, O 2.64, O 2.65", "next_site_eV": 1.97, "neighbours_there_Å": "O 2.02, O 2.09, O 2.10, O 2.19, O 2.27, O 2.29, O 2.42", "guest_moves_Å": 3.6, "film's_largest_move_Å": 0.8, "lesser_sites_passed": 3}, {"top_eV": 2.42, "neighbours_at_the_top_Å": "O 2.01, O 2.05, O 2.05, O 2.09, O 2.32, O 2.53, O 2.93", "next_site_eV": 1.45, "neighbours_there_Å": "O 2.03, O 2.09, O 2.11, O 2.13, O 2.16, O 2.24, O 2.65", "guest_moves_Å": 1.9, "film's_largest_move_Å": 1.4, "lesser_sites_passed": 1}, {"top_eV": 6.12, "top_is": "a site with next to no barrier beside it", "neighbours_at_the_top_Å": "O 1.90, O 2.06, O 2.07, O 2.15, O 2.17, O 2.33", "next_site_eV": 2.04, "neighbours_there_Å": "O 2.01, O 2.01, O 2.04, O 2.12, O 2.19, O 2.43, O 2.64", "guest_moves_Å": 6.2, "film's_largest_move_Å": 1.4, "lesser_sites_passed": 6}, {"top_eV": 5.05, "top_is": "the highest point of a pull or a band, as no saddle converged", "neighbours_at_the_top_Å": "O 2.08, O 2.08, O 2.10, O 2.13, O 2.15, O 2.36, O 2.69, O 2.75, O 2.91", "next_site_eV": 4.68, "neighbours_there_Å": "O 2.06, O 2.06, O 2.09, O 2.11, O 2.18, O 2.33, O 2.46", "guest_moves_Å": 2.2, "film's_largest_move_Å": 1.1}], "film's_bonds_changed_at_the_end": {"broken": {"Al–O": 7}, "made": {"Al–O": 7}}, "lasting_change_in_the_film_eV": 1.71}}, "cell 3": {"search": "12 paths that a learned potential proposed, 532 pulls and 29 bands met 346 sites and 77 converged saddles, in 31,038 force calls, of which the last 5,235 gained little or nothing. It had gone on from a lower site that was found after it first ended.", "barrier_eV": {"r²SCAN": 5.94, "r²SCAN+rVV10": 5.89, "PBEsol": 5.44, "HSE06": 6.0, "DD-PBE0": 6.26}, "r²SCAN": {"lowest_site": {"film's_bonds_changed": {"broken": {"Al–O": 15}, "made": {"Al–O": 13}}, "neighbours_Å": "O 1.97, O 2.02, O 2.11, O 2.13, O 2.16, O 2.40, O 2.46", "guest's_Bader_charge_e": 2.73, "cell's_moment_μB": 0, "film's_strain_energy_eV": 8.13, "atoms_within_3.6_Å_of_the_guest_xyz": "O 0.30 1.91 -0.34; O -1.33 -0.55 -1.41; O 1.23 -0.31 -1.68; O 1.64 0.06 1.37; O 0.56 -2.07 0.25; O -0.66 -1.05 2.05; O -1.20 1.44 1.59; Al 1.30 -1.65 1.82; Al -0.18 -0.83 -2.85; Al -2.87 -1.00 -0.68; Al 0.10 2.87 1.21; Al -0.88 0.41 3.04; Al 0.98 -2.92 -1.17; Al 3.24 0.50 0.75; Al 1.67 2.81 -1.09; Al -1.66 -2.51 1.72; O -3.47 0.36 0.12; O 3.07 1.73 -0.49; Al -2.97 1.64 1.11"}, "highest_top": {"distance_from_the_lowest_site_Å": 9.0, "film's_bonds_changed_since_then": {"broken": {"Al–O": 18}, "made": {"Al–O": 19}}, "neighbours_Å": "O 1.98, O 2.03, O 2.08, O 2.14, O 2.32, O 2.40, O 2.78", "guest's_Bader_charge_e": 2.72, "cell's_moment_μB": 0, "film's_strain_energy_eV": 14.59, "atoms_within_3.6_Å_of_the_guest_xyz": "O 1.24 0.14 -1.54; O -1.23 0.74 -1.43; O 1.07 1.66 0.66; O 0.30 -2.12 0.05; O -1.21 1.12 1.64; O 0.99 -0.26 2.17; Al 0.40 1.43 2.26; O -2.73 -0.43 0.28; Al -0.14 0.46 -2.86; Al -2.86 1.03 -0.69; Al -2.60 -1.43 1.63; Al 2.02 -2.72 -0.28; O 3.04 -1.53 0.49; Al 2.45 -1.36 2.12; Al 1.73 3.05 -0.16; Al -0.83 -3.43 0.44; O -1.43 -1.47 2.93; O -0.20 -1.27 -3.36"}, "hops": [{"top_eV": 0.94, "top_is": "the highest point of a pull or a band, as no saddle converged", "neighbours_at_the_top_Å": "O 2.01, O 2.09, O 2.14, O 2.31, O 2.33, O 2.34, O 2.53, O 2.55, O 2.63", "next_site_eV": 0.06, "neighbours_there_Å": "O 1.97, O 2.03, O 2.21, O 2.21, O 2.24, O 2.38, O 2.44, O 2.50", "guest_moves_Å": 0.2, "film's_largest_move_Å": 0.8}, {"top_eV": 3.29, "neighbours_at_the_top_Å": "O 1.93, O 1.99, O 2.04, O 2.11, O 2.13", "next_site_eV": 1.53, "neighbours_there_Å": "O 1.94, O 1.97, O 2.09, O 2.15, O 2.17, O 2.40", "guest_moves_Å": 2.4, "film's_largest_move_Å": 1.2, "lesser_sites_passed": 3}, {"top_eV": 5.71, "neighbours_at_the_top_Å": "O 1.98, O 1.99, O 2.02, O 2.07, O 2.18", "next_site_eV": 2.77, "neighbours_there_Å": "O 1.98, O 2.01, O 2.07, O 2.09, O 2.16, O 2.33", "guest_moves_Å": 1.7, "film's_largest_move_Å": 3.1, "lesser_sites_passed": 2}, {"top_eV": 5.67, "top_is": "the highest point of a pull or a band, as no saddle converged", "neighbours_at_the_top_Å": "O 1.98, O 1.98, O 1.99, O 2.00, O 2.64, O 2.68", "next_site_eV": 3.86, "neighbours_there_Å": "O 2.00, O 2.02, O 2.04, O 2.11, O 2.15, O 2.43, O 2.45", "guest_moves_Å": 2.4, "film's_largest_move_Å": 1.1, "lesser_sites_passed": 3}, {"top_eV": 5.74, "top_is": "the highest point of a pull or a band, as no saddle converged", "neighbours_at_the_top_Å": "O 2.02, O 2.06, O 2.10, O 2.15, O 2.21, O 2.33, O 2.51", "next_site_eV": 4.72, "neighbours_there_Å": "O 1.97, O 2.07, O 2.09, O 2.10, O 2.11, O 2.33", "guest_moves_Å": 2.6, "film's_largest_move_Å": 1.9, "lesser_sites_passed": 6}, {"top_eV": 5.94, "neighbours_at_the_top_Å": "O 1.98, O 2.03, O 2.08, O 2.14, O 2.32, O 2.40, O 2.78", "next_site_eV": 4.54, "neighbours_there_Å": "O 1.99, O 2.06, O 2.09, O 2.11, O 2.12, O 2.22", "guest_moves_Å": 2.7, "film's_largest_move_Å": 2.8, "lesser_sites_passed": 3}], "film's_bonds_changed_at_the_end": {"broken": {"Al–O": 19}, "made": {"Al–O": 18}}, "lasting_change_in_the_film_eV": 2.75}}, "cell 4": {"search": "10 paths that a learned potential proposed, 762 pulls and 21 bands met 401 sites and 116 converged saddles, in 39,511 force calls, of which the last 9,184 gained little or nothing. It had gone on from a lower site that was found after it first ended.", "barrier_eV": {"r²SCAN": 5.53, "r²SCAN+rVV10": 5.53, "PBEsol": 5.53, "HSE06": 5.58, "DD-PBE0": 5.6}, "r²SCAN": {"lowest_site": {"film's_bonds_changed": {"broken": {"Al–O": 17}, "made": {"Al–O": 18}}, "neighbours_Å": "O 2.08, O 2.08, O 2.10, O 2.12, O 2.33, O 2.40, O 2.95", "guest's_Bader_charge_e": 2.78, "cell's_moment_μB": 0, "film's_strain_energy_eV": 8.71, "atoms_within_3.6_Å_of_the_guest_xyz": "O -0.32 0.49 2.00; O 0.28 -1.88 0.84; O -1.88 -0.89 -0.34; O 1.88 -0.14 -0.97; O -1.04 0.90 -1.88; O 0.64 2.28 0.38; O 2.13 -0.43 1.99; Al -0.33 2.27 1.88; Al -2.60 0.25 -1.50; Al 1.82 -1.38 -2.29; O 0.74 -2.72 -1.79; Al 0.72 -0.35 3.27; Al 1.97 -2.17 1.69; Al 3.34 0.95 -0.66; Al -0.63 -2.77 2.17"}, "highest_top": {"distance_from_the_lowest_site_Å": 7.1, "film's_bonds_changed_since_then": {"broken": {"Al–O": 18}, "made": {"Al–O": 14}}, "neighbours_Å": "O 1.89, O 2.00, O 2.04, O 2.08, O 2.39, O 2.51", "guest's_Bader_charge_e": 2.64, "cell's_moment_μB": 0, "film's_strain_energy_eV": 13.43, "atoms_within_3.6_Å_of_the_guest_xyz": "O 1.16 1.30 0.72; O 0.88 -1.54 0.91; O -1.27 -0.60 -1.48; O -1.68 1.06 0.60; O 1.50 -0.74 -1.70; O -0.58 -0.16 2.44; Al -0.55 1.78 2.07; Al 1.70 -2.18 -0.51; Al -2.85 -0.31 0.66; Al -0.13 -1.48 -2.63; O 0.14 -2.76 -1.36; Al 2.88 0.76 0.87; O -2.33 -2.05 0.42; Al 0.80 -1.33 2.74; Al -1.89 0.53 -2.63; O 0.30 2.40 -2.36; O 3.34 -0.88 0.36"}, "hops": [{"top_eV": 3.04, "top_is": "the highest point of a pull or a band, as no saddle converged", "neighbours_at_the_top_Å": "O 2.00, O 2.00, O 2.09, O 2.16, O 2.17, O 2.48", "next_site_eV": 2.19, "neighbours_there_Å": "O 2.04, O 2.07, O 2.08, O 2.10, O 2.17, O 2.68, O 2.94", "guest_moves_Å": 2.0, "film's_largest_move_Å": 1.5}, {"top_eV": 3.23, "neighbours_at_the_top_Å": "O 1.95, O 1.99, O 2.04, O 2.05, O 2.12", "next_site_eV": 1.93, "neighbours_there_Å": "O 1.94, O 2.02, O 2.02, O 2.06, O 2.13", "guest_moves_Å": 1.0, "film's_largest_move_Å": 1.8}, {"top_eV": 3.78, "neighbours_at_the_top_Å": "O 1.94, O 2.00, O 2.07, O 2.21, O 2.67, O 2.89, O 2.92", "next_site_eV": 2.58, "neighbours_there_Å": "O 2.00, O 2.08, O 2.11, O 2.29, O 2.34, O 2.41, O 2.49", "guest_moves_Å": 2.2, "film's_largest_move_Å": 0.7}, {"top_eV": 5.28, "top_is": "the highest point of a pull or a band, as no saddle converged", "neighbours_at_the_top_Å": "O 1.99, O 2.06, O 2.15, O 2.20, O 2.21, O 2.39, O 2.46", "next_site_eV": 3.74, "neighbours_there_Å": "O 1.98, O 1.99, O 2.14, O 2.23, O 2.40, O 2.43, O 2.45, O 2.61", "guest_moves_Å": 1.3, "film's_largest_move_Å": 1.4, "lesser_sites_passed": 1}, {"top_eV": 5.31, "neighbours_at_the_top_Å": "O 1.92, O 2.00, O 2.16, O 2.21, O 2.38, O 2.47, O 2.58, O 2.74", "next_site_eV": 1.47, "neighbours_there_Å": "O 1.93, O 1.94, O 2.08, O 2.12, O 2.31, O 2.49, O 2.87", "guest_moves_Å": 2.1, "film's_largest_move_Å": 1.8, "lesser_sites_passed": 4}, {"top_eV": 5.53, "neighbours_at_the_top_Å": "O 1.89, O 2.00, O 2.04, O 2.08, O 2.39, O 2.51", "next_site_eV": 2.11, "neighbours_there_Å": "O 2.01, O 2.07, O 2.11, O 2.12, O 2.19, O 2.31, O 2.90", "guest_moves_Å": 5.1, "film's_largest_move_Å": 2.2, "lesser_sites_passed": 4}], "film's_bonds_changed_at_the_end": {"broken": {"Al–O": 23}, "made": {"Al–O": 17}}, "lasting_change_in_the_film_eV": -0.85}}}, "doubts": ["Some of these results are doubtful; see the notes after them."], "notes_on_the_results": {"doubts": ["In cell 1 the guest leaves the film damaged, so a lower way probably exists, which may be a collective one.", "In cell 2 the guest leaves the film damaged, so a lower way probably exists, which may be a collective one.", "In cell 3 the guest leaves the film damaged, so a lower way probably exists, which may be a collective one.", "In cell 4 the guest leaves the film damaged, so a lower way probably exists, which may be a collective one."]}, "run_times": ["further relaxations at one charge, in r²SCAN at the searches' cutoff, in our DFT code, 4 runs (111 atoms): 47 to 68 s each on one H100.", "a stretch of the search for hops, in r²SCAN at the searches' cutoff, in our DFT code, 16 runs (111 atoms): 257 to 1,144 s each on one H100.", "searches for saddles and their ends with a learned potential, and not DFT, 14 runs (111 atoms): 357 to 1,150 s each on one shared H100.", "saddles from proposed paths, in r²SCAN at the searches' cutoff, in our DFT code, 6 runs (111 atoms): 74 to 219 s each on one H100.", "relaxations of the film with the guest taken out, in r²SCAN at the searches' cutoff, in our DFT code, 7 runs (110 atoms): 215 to 557 s each on 4 vCPUs (AMD EPYC 9755).", "single points in r²SCAN, with the search for lower states, in our DFT code, 19 runs (110 to 111 atoms): 72 to 356 s each on 8 vCPUs (AMD EPYC 9755).", "single points in r²SCAN, then r²SCAN+rVV10, then PBEsol, with the search for lower states, in our DFT code, 10 runs (111 atoms): 98 to 174 s each on 8 vCPUs (AMD EPYC 9755).", "single points in HSE06, then DD-PBE0, with the search for lower states, in our DFT code, 10 runs (111 atoms): 14 to 23 s each on one H100.", "bands that could complete a lower chain, in r²SCAN at the searches' cutoff, in our DFT code, 3 runs (111 atoms): 33 to 39 s each on one H100."]}